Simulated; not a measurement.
{"formula": "PtSnS4", "space_group": "P2/m", "property": "lattice thermal conductivity", "of": {"temperature_K": 600}, "method": {"name": "the phonons' Boltzmann equation with three-phonon, four-phonon and isotope scattering, and wave-like tunnelling between branches, on forces from r²SCAN+rVV10", "program": "The DFT code, phono3py 4.13 and FourPhonon 1.3, with our own scripts for the force constants", "known_error": "In our test of r²SCAN+rVV10 near 300 K on 14 crystals of layers or chains, and none of molecules, it was typically a factor of 1.4 from the measured value, and mostly too high."}, "notes": ["The conductivity is a mean over directions, for the perfect lattice as it is at 0 K, whether or not that survives to this temperature.", "The force constants were fitted to the forces in 244 randomly displaced supercells, with Born charges found by perturbation theory with r²SCAN.", "Across weak bonds the value is the least sure: in three layered crystals, other random supercells moved it by 11 to 24%, and the ratio of the best direction to the worst by up to 37%.", "The strongest bonds set the cubic forces' share, which says little of a loosely held atom.", "The carriers' medians are weighted by the heat that each mode carries, and that of the free path needn't be the product of the other two. These medians follow whichever modes still carry the heat, so more scattering can raise them.", "The carriers' speed along a direction is only its part that way, and the figures that name no direction are of the mean.", "Branches are counted from the lowest at each wavevector.", "The phonons' mesh has 2,057 wavevectors, and a listed mode's share of the heat is that of all its equivalent wavevectors together. The modes nearest Γ also stand for the longer waves that the mesh misses, so their shares, and those of the lowest frequencies, depend on the mesh.", "Tunnelling between branches is in the conductivity, and is left out of the shares of the heat and of the medians.", "The grains' walls are taken to scatter every phonon. The values by axis within one grain include tunnelling.", "The crystal is taken as perfectly ordered, and any mixing of its elements on one kind of site, as in a solid solution, would usually lower the conductivity, and greatly if their masses differ widely.", "An element's sites are numbered in the order in which the structure lists them.", "Wavevectors q are in the reciprocal axes of the conventional cell.", "The values leave out spin–orbit coupling.", "The remaining notes are on the crystal's structure and ground state.", "The gap in r²SCAN+rVV10 is typically 20 to 30% too narrow, by our tests."], "caution": "The crystal's structure or ground state is in some doubt; see the notes after the results.", "structure": {"cell": {"a": 6.223, "b": 3.61, "c": 5.586, "beta": 90.84}, "sites": [["Pt", "1a", 0, 0, 0], ["Sn", "1e", 0.5, 0.5, 0], ["S", "2m", 0.3162, 0, 0.2512], ["S", "2n", 0.1447, 0.5, 0.7693]], "relaxed_in": "r²SCAN+rVV10", "starting_structure": "a calculated one from the Open Quantum Materials Database"}, "values": {"conductivity_W_per_m_K": 12, "conductivity_by_axis_W_per_m_K": {"a": 17, "b": 19, "c": 1.1}, "isotopically_pure_conductivity_W_per_m_K": 13, "conductivity_in_100_nm_grains_W_per_m_K": 7.6, "conductivity_by_axis_within_one_100_nm_grain_W_per_m_K": {"a": 10, "b": 12, "c": 0.61}, "frequency_below_which_heat_is_carried_in_100_nm_grains_cm-1": {"50%": 84, "90%": 137}, "percent_of_heat_by_the_lowest_three_branches_in_100_nm_grains": 65, "lattice_thermal_diffusivity_mm2_per_s": 6.4, "isochoric_heat_capacity_MJ_per_m3_K": 1.92, "heat_carriers": {"median_free_path_nm": 51, "median_speed_km_per_s": 3.0, "median_lifetime_ps": 13, "percent_of_heat_capacity_that_carries_half_the_heat": 2.5}, "heat_carriers_along_the_best_direction": {"median_speed_km_per_s": 2.8, "median_lifetime_ps": 13, "percent_of_heat_capacity_that_carries_half_the_heat": 1.6}, "heat_carriers_along_the_worst_direction": {"median_speed_km_per_s": 1.2, "median_lifetime_ps": 39, "percent_of_heat_capacity_that_carries_half_the_heat": 0.14}, "frequency_below_which_heat_is_carried_cm-1": {"50%": 71, "90%": 127}, "percent_of_heat_by_frequency_cm-1": {"0 to 40": 25, "40 to 60": 16, "60 to 80": 16, "80 to 100": 16, "100 to 120": 14, "120 to 140": 7, "140 to 160": 3, "over 160": 3}, "percent_of_heat_by_branch": {"1": 10, "2": 23, "3": 39, "4": 16, "5": 8, "6": 1, "7 to 18": 2}, "modes_that_carry_the_most_heat": [{"branch": 3, "at": "q = (1/11, 0, 0)", "equivalent_wavevectors": 2, "frequency_cm-1": 26, "speed_km_per_s": 5.3, "lifetime_ps": 130, "percent_of_heat": 1.9}, {"branch": 3, "at": "q = (0, 1/17, 0)", "equivalent_wavevectors": 2, "frequency_cm-1": 30, "speed_km_per_s": 5.4, "lifetime_ps": 98, "percent_of_heat": 1.6}, {"branch": 3, "at": "q = (0, 1/17, 1/11)", "equivalent_wavevectors": 4, "frequency_cm-1": 31, "speed_km_per_s": 5.2, "lifetime_ps": 62, "percent_of_heat": 1.6}, {"branch": 3, "at": "q = (1/11, 0, −1/11)", "equivalent_wavevectors": 2, "frequency_cm-1": 27, "speed_km_per_s": 5.0, "lifetime_ps": 130, "percent_of_heat": 1.5}, {"branch": 2, "at": "q = (1/11, 1/17, −1/11)", "equivalent_wavevectors": 4, "frequency_cm-1": 24, "speed_km_per_s": 3.2, "lifetime_ps": 110, "percent_of_heat": 1.0}, {"branch": 2, "at": "q = (1/11, 1/17, 0)", "equivalent_wavevectors": 4, "frequency_cm-1": 24, "speed_km_per_s": 3.3, "lifetime_ps": 87, "percent_of_heat": 0.9}, {"branch": 3, "at": "q = (1/11, 1/17, 0)", "equivalent_wavevectors": 4, "frequency_cm-1": 39, "speed_km_per_s": 5.2, "lifetime_ps": 35, "percent_of_heat": 0.9}, {"branch": 3, "at": "q = (1/11, 1/17, 1/11)", "equivalent_wavevectors": 4, "frequency_cm-1": 39, "speed_km_per_s": 5.0, "lifetime_ps": 41, "percent_of_heat": 0.9}], "heat_capacity_weighted_anharmonic_linewidth_percent_of_frequency": 1.6, "cubic_forces_at_classical_thermal_displacements_percent_of_harmonic": 19, "four_phonon_percent_of_heat_carrying_phonons_scattering": 8, "tunnelling_percent_of_conductivity": 1}, "ground_state": {"method": "r²SCAN+rVV10", "program": "dft", "energy_above_hull_meV_per_atom": 7, "magnetic_order": "none"}, "notes_on_the_results": {"notes": ["The conductivity would be 11% higher without four-phonon scattering, and 11% lower in the relaxation-time approximation.", "Our own correction for the longest sound waves, which phono3py's mesh samples poorly, gives 6% of the conductivity.", "By the fitted force constants, the lowest optical mode at Γ is 104 cm⁻¹, moving the atoms mostly along c, with 52% of its kinetic energy on Sn, 32% on Pt and 16% on S; and the lowest mode of the waves that double the cell, at q = (0, 0, 1/2), is 24 cm⁻¹, moving the atoms mostly along b, with 44% of its kinetic energy on Pt, 29% on Sn and 27% on S (14% on S1 and 13% on S2). Under 40 cm⁻¹ the fit can be off by tens of cm⁻¹, and can hide a weak instability. A mode can be low because its atoms are heavy, so these shares needn't show which atom is held most loosely.", "A separate calculation of its harmonic spectrum, by frozen waves, found no imaginary mode at its own wavevectors.", "The remaining notes are on the crystal's structure and ground state.", "The crystal's relaxation moved far from the starting structure."]}, "run_times": {"this_property": ["Drawing of randomly displaced supercells: 1 s on 4 vCPUs (Intel Xeon).", "r²SCAN+rVV10 single point, 158 runs: from 9 s (18 atoms, 18 k-points) to 26 s (30 atoms, 2×2×2 k-mesh) on 4 vCPUs (AMD EPYC), summing to 40 min.", "r²SCAN+rVV10 single point, 90 runs: from 6 s (24 atoms, 18 k-points) to 17 s (30 atoms, 3×3×3 k-mesh) on 16 vCPUs, summing to 14 min.", "r²SCAN DFPT permittivity and Born charges with their ground state (6 atoms, 120 k-points, 550-point k-mesh for the density and further k-points of its own for the field's response): 44 s on 16 vCPUs (AMD EPYC).", "phono3py and FourPhonon, phonon Boltzmann transport with three-phonon scattering and randomly sampled four-phonon processes, after a fit of force constants to given forces (6 atoms, 2,057 three-phonon q-points): 5.3 min on 16 vCPUs (Intel Xeon).", "Together these used 8.0 vCPU-hours."]}}